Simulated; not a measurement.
{"material": "amorphous SiO₂/largely crystalline HfO₂ with an oxide layer of 50% Gd and 50% Sc, at 3.6×10¹⁴ cations/cm²", "family": "thinner and thicker dipole layers between amorphous silica and largely crystalline hafnia", "design": {"dopant": "Gd", "codopant": "Sc", "share": 50, "cations": 4}, "added_cations_1e14_per_cm2": {"Gd": 1.81, "Sc": 1.81}, "method": "Learned potentials made this structure. NEP89 quenched the two films, and PET-MAD relaxed them, and then, with every mass set to 25 u, melted the middle of the stack at 5000 K, held it at 3200 K for 4.5 ps, cooled it to 1400 K in 9 ps and then to 100 K, and relaxed it. r²SCAN in VASP at 420 eV (PAW, Γ point, dipole correction) then relaxed it for up to 12 steps, towards 0.12 eV/Å. Atoms tagged 0 stayed where the potentials put them, and those tagged 2 moved as one body. A threshold shift is the vacuum step of a blank, which is the same stack with a layer of HfO₂, less this stack's. The learned potential is poor for open 4f shells, so it melted Y in place of Gd, and only the DFT relaxation tells the two apart. There Gd is trivalent, with its 4f electrons held in the core, so their levels are left out of the gap. Our DFT code has no PAW file of Eu, Gd or Yb with 4f in the core, so VASP calculated these cells. The undoped ones are our DFT code's. The blank's layer has as many cations as this one. What HSE06 adds to the blank is taken from a blank with eight. No cell was tested for whether bonds still join the silica to the hafnia.", "check_against_measurements": "At this dose the method failed its check. With La, Al and Y, mean shifts from the blank were 0.165 V off, where predicting no shift gives 0.166, though the three came out in the measured order. From the stack with no layer, which wasn't the check's zero, they were 0.05 V off. The measured values were interpolated or scaled from other doses, and the other elements and quantities are unchecked at this one. Measured with Gd alone, in other stacks: about −0.35 V from a cap of unknown dose, though +0.11 V without the gate's silicon overlayer (Caraveo-Frescas et al., Applied Physics Letters, 2012). Measured with Sc alone, in other stacks: −0.05 V for a whole film of its oxide, with fixed charge taken out (Adachi et al., ECS Transactions 11(4), 157, 2007).", "limits": "There is no silicon channel, gate metal or fixed charge, and the layer was put at the interface by hand. The potentials have no explicit long-range electrostatics. PET-MAD's energies favour large dipoles more than r²SCAN's do, so it probably exaggerates differences between layers. The slab's free faces can set its gap. The melt's height is fixed by an assumed volume for each oxide, which the added thickness mostly repeats.", "note": "This is one small glass. Its step scatters from glass to glass by 0.6 to 1.2 V, depending on the layer, so only the mean of many is a prediction. A state's shares are of its weight inside VASP's PAW spheres, and another division would give other shares.", "zero_of_the_shifts": "The blank only adds HfO₂ to HfO₂, which should shift nothing, yet its vacuum step lies 0.21 ± 0.05 V from that of the stack with no layer, for an unknown cause. So the zero of these shifts is unsure by about that much, and those from the blank were mostly more negative than the measured ones. This layer's mean shift is negative from the blank and positive from the stack with no layer, so the calculation doesn't show which way it moves a threshold.", "threshold_shift_of_all_cells_V": {"mean": -0.132, "standard_error": 0.083, "cells": 128, "mean_from_the_stack_with_no_layer": 0.081}, "r2SCAN": {"vacuum_step_hafnia_less_silica_eV": 0.182, "slab_gap_eV": 3.885, "highest_filled_state_shares": {"Si": 0.0, "O": 0.93, "Hf": 0.07, "Sc": 0.0, "Gd": 0.0}, "lowest_empty_state_shares": {"Si": 0.14, "O": 0.34, "Hf": 0.14, "Sc": 0.09, "Gd": 0.29}, "threshold_shift_V": -2.14, "largest_force_left_eV_per_angstrom": 0.216, "dopants": {"Gd": {"effective_coordination_number": 3.77, "oxygen_bond_angstrom": 2.163, "share_of_its_oxygens_on_Si": 0.75, "share_of_its_oxygens_on_Hf": 0.38}, "Sc": {"effective_coordination_number": 4.63, "oxygen_bond_angstrom": 2.044, "share_of_its_oxygens_on_Si": 0.6, "share_of_its_oxygens_on_Hf": 0.6}}, "Si_O_Si_bridges": 40, "oxygens_on_one_Si": 15, "O_O_bonds": 0}, "structure_from_the_learned_potentials": {"cell_angstrom": [10.5, 10.5, 28.0], "elements": "Si Si Si O Si O Si O O O O Si Si Si Si O O Si O Si Si O O Si O Si O O Si O O Si O Si O Si Si O Si Si Si O O O O O O O O Si O O O O Si O O O O O O O O O O O O O O O O O O Hf Hf O O O O O O O O O Hf O O O O O O O O Hf O O O Hf O Hf O O Hf O Hf Hf Hf O O O Hf O O Hf Hf O O Hf O O Hf Hf O O O Hf Hf O O Hf Hf O Hf O O O O Hf Hf O O Hf O O O O Sc O O O Gd Gd O Sc", "tags": "1011110001110111010111011010011010000100011100000101010010010000010101112111121121112221222121112212112211222222221122221121211112112121121212211111111111", "positions_angstrom": [[2.946, 6.594, 11.543], [4.583, 10.281, 6.276], [5.633, 5.886, 11.211], [2.532, 0.308, 12.688], [8.981, 8.87, 11.768], [8.135, 3.885, 10.269], [7.96, 3.932, 8.662], [3.571, 0.845, 5.518], [2.392, 4.998, 7.78], [3.221, 2.711, 11.534], [5.833, 6.762, 9.852], [4.952, 3.437, 15.125], [2.43, 1.911, 6.035], [2.333, 1.226, 11.403], [4.863, 2.811, 10.687], [3.155, 0.644, 10.084], [4.439, 0.126, 7.879], [2.694, 3.775, 12.867], [9.932, 1.533, 7.534], [8.392, 5.205, 11.198], [9.759, 1.184, 11.367], [4.528, 6.738, 12.034], [4.771, 2.489, 9.057], [2.94, 7.479, 15.846], [5.094, 4.373, 10.906], [3.667, 1.329, 8.681], [3.08, 6.444, 9.918], [2.744, 3.464, 5.607], [8.448, 7.494, 6.833], [7.471, 9.175, 11.432], [2.104, 6.191, 15.399], [3.612, 7.319, 6.563], [1.353, 3.106, 13.36], [7.721, 10.218, 6.094], [0.664, 5.128, 5.914], [2.115, 6.365, 8.612], [6.062, 6.389, 8.302], [0.824, 1.51, 10.959], [2.249, 4.91, 6.155], [8.604, 1.15, 8.388], [9.87, 1.815, 5.931], [2.445, 5.179, 12.164], [9.982, 8.468, 10.535], [8.637, 6.346, 10.086], [9.361, 3.34, 5.593], [0.924, 1.578, 5.466], [7.606, 2.42, 8.203], [9.434, 7.773, 8.111], [8.337, 8.736, 5.792], [9.846, 7.228, 9.531], [4.711, 6.505, 7.441], [5.657, 1.648, 11.379], [7.852, 10.403, 7.707], [9.158, 2.224, 12.392], [9.651, 4.77, 6.337], [9.295, 4.494, 7.909], [0.666, 6.356, 9.302], [6.132, 10.405, 5.749], [3.072, 6.178, 5.507], [5.105, 9.956, 13.447], [4.128, 8.732, 5.977], [7.008, 7.414, 7.527], [8.808, 6.131, 6.002], [6.715, 4.896, 8.291], [2.352, 7.602, 7.573], [9.841, 10.247, 12.216], [8.712, 0.802, 5.351], [2.06, 7.805, 12.021], [2.51, 1.845, 7.662], [8.98, 0.928, 9.952], [7.032, 5.676, 11.975], [9.591, 5.063, 12.205], [8.651, 1.71, 22.575], [3.297, 3.548, 18.339], [5.732, 1.378, 17.325], [4.526, 5.209, 18.985], [8.158, 8.744, 17.379], [8.621, 3.461, 20.621], [2.054, 0.673, 15.584], [9.968, 6.753, 16.901], [0.967, 8.696, 22.649], [4.654, 8.489, 18.928], [10.18, 3.285, 16.898], [10.176, 0.106, 17.07], [4.776, 5.198, 21.105], [8.655, 8.703, 22.585], [8.618, 10.45, 20.629], [9.802, 5.184, 19.028], [5.896, 3.452, 20.809], [3.406, 1.703, 22.587], [8.624, 6.961, 20.62], [6.562, 10.336, 18.358], [0.651, 6.955, 20.82], [1.068, 1.714, 16.985], [5.039, 1.805, 15.289], [4.746, 2.051, 18.824], [3.407, 8.694, 22.575], [7.365, 6.952, 22.202], [2.944, 8.656, 14.752], [10.031, 5.207, 21.107], [9.293, 7.852, 12.981], [4.398, 7.091, 16.556], [7.36, 3.456, 22.201], [3.372, 6.932, 20.627], [8.542, 6.754, 18.435], [3.483, 6.843, 18.605], [10.031, 8.702, 21.118], [3.366, 10.455, 20.631], [3.367, 3.443, 20.622], [3.405, 5.19, 22.581], [10.032, 1.704, 21.114], [0.964, 1.705, 22.644], [0.962, 5.204, 22.639], [7.363, 10.454, 22.209], [3.862, 0.084, 14.802], [7.639, 1.918, 17.602], [0.644, 3.454, 20.823], [2.116, 10.45, 22.219], [6.216, 8.7, 22.633], [0.645, 10.452, 20.835], [8.856, 3.426, 18.429], [6.031, 8.614, 17.425], [6.21, 5.203, 22.631], [10.449, 8.506, 15.138], [8.652, 5.211, 22.572], [0.875, 5.001, 16.549], [8.605, 0.044, 18.482], [6.58, 6.851, 18.16], [2.111, 1.933, 18.555], [2.115, 6.946, 22.212], [0.226, 8.688, 17.106], [2.172, 8.066, 17.249], [4.775, 1.704, 21.111], [9.997, 5.136, 14.894], [6.213, 1.709, 22.634], [2.063, 5.386, 18.199], [9.922, 8.654, 18.997], [4.783, 8.698, 21.109], [9.124, 6.937, 14.811], [5.89, 10.453, 20.825], [3.862, 3.731, 13.949], [2.115, 3.45, 22.21], [5.897, 6.948, 20.811], [7.806, 4.861, 17.523], [2.154, 3.45, 16.49], [7.307, 6.947, 15.467], [9.979, 3.672, 13.45], [4.924, 10.076, 16.43], [9.788, 1.666, 19.04], [6.27, 4.285, 14.852], [5.535, 9.992, 11.509], [1.121, 9.1, 13.362], [4.73, 3.816, 16.734], [6.262, 5.508, 16.473]]}, "structure_after_r2SCAN": {"cell_angstrom": [10.5, 10.5, 28.0], "elements": "Si Si Si O Si O Si O O O O Si Si Si Si O O Si O Si Si O O Si O Si O O Si O O Si O Si O Si Si O Si Si Si O O O O O O O O Si O O O O Si O O O O O O O O O O O O O O O O O O Hf Hf O O O O O O O O O Hf O O O O O O O O Hf O O O Hf O Hf O O Hf O Hf Hf Hf O O O Hf O O Hf Hf O O Hf O O Hf Hf O O O Hf Hf O O Hf Hf O Hf O O O O Hf Hf O O Hf O O O O Sc O O O Gd Gd O Sc", "tags": "1011110001110111010111011010011010000100011100000101010010010000010101112111121121112221222121112212112211222222221122221121211112112121121212211111111111", "positions_angstrom": [[3.002, 6.605, 11.531], [4.583, 10.281, 6.276], [5.683, 5.908, 11.206], [2.666, 0.37, 12.682], [9.081, 8.888, 11.762], [8.155, 3.895, 10.265], [7.96, 3.932, 8.662], [3.571, 0.845, 5.518], [2.392, 4.998, 7.78], [3.299, 2.741, 11.502], [5.863, 6.794, 9.846], [5.165, 3.433, 15.034], [2.43, 1.911, 6.035], [2.402, 1.273, 11.404], [4.92, 2.842, 10.674], [3.177, 0.648, 10.08], [4.439, 0.126, 7.879], [2.814, 3.792, 12.867], [9.932, 1.533, 7.534], [8.434, 5.208, 11.2], [9.817, 1.222, 11.367], [4.577, 6.754, 12.022], [4.771, 2.489, 9.057], [3.175, 7.452, 15.752], [5.138, 4.411, 10.847], [3.667, 1.329, 8.681], [3.097, 6.448, 9.902], [2.744, 3.464, 5.607], [8.448, 7.494, 6.833], [7.583, 9.188, 11.362], [2.305, 6.176, 15.322], [3.612, 7.319, 6.563], [1.476, 3.108, 13.358], [7.721, 10.218, 6.094], [0.664, 5.128, 5.914], [2.115, 6.365, 8.612], [6.062, 6.389, 8.302], [0.888, 1.551, 10.973], [2.249, 4.91, 6.155], [8.604, 1.15, 8.388], [9.87, 1.815, 5.931], [2.527, 5.191, 12.166], [10.073, 8.465, 10.525], [8.655, 6.361, 10.092], [9.361, 3.34, 5.593], [0.924, 1.578, 5.466], [7.606, 2.42, 8.203], [9.434, 7.773, 8.111], [8.337, 8.736, 5.792], [9.866, 7.231, 9.531], [4.711, 6.505, 7.441], [5.76, 1.703, 11.35], [7.852, 10.403, 7.707], [9.212, 2.249, 12.405], [9.651, 4.77, 6.337], [9.295, 4.494, 7.909], [0.665, 6.335, 9.28], [6.132, 10.405, 5.749], [3.072, 6.178, 5.507], [5.274, 9.992, 13.365], [4.128, 8.732, 5.977], [7.008, 7.414, 7.527], [8.808, 6.131, 6.002], [6.715, 4.896, 8.291], [2.352, 7.602, 7.573], [9.921, 10.276, 12.192], [8.712, 0.802, 5.351], [2.119, 7.827, 11.976], [2.51, 1.845, 7.662], [9.029, 0.961, 9.947], [7.074, 5.681, 11.972], [9.662, 5.074, 12.171], [8.9, 1.711, 22.441], [3.529, 3.555, 18.233], [5.994, 1.316, 17.237], [4.795, 5.216, 18.851], [8.451, 8.73, 17.234], [8.87, 3.462, 20.486], [2.296, 0.657, 15.551], [10.224, 6.775, 16.837], [1.215, 8.697, 22.514], [4.922, 8.471, 18.787], [10.38, 3.291, 16.768], [10.439, 0.1, 16.989], [5.024, 5.2, 20.97], [8.904, 8.704, 22.45], [8.867, 10.451, 20.494], [10.078, 5.165, 18.878], [6.144, 3.453, 20.674], [3.654, 1.704, 22.453], [8.873, 6.962, 20.485], [6.844, 10.291, 18.218], [0.9, 6.956, 20.685], [1.282, 1.738, 16.921], [5.251, 1.802, 15.236], [5.001, 2.049, 18.685], [3.656, 8.695, 22.441], [7.614, 6.953, 22.067], [3.177, 8.651, 14.676], [10.28, 5.208, 20.972], [9.358, 7.881, 12.986], [4.643, 7.059, 16.441], [7.608, 3.457, 22.067], [3.621, 6.933, 20.493], [8.796, 6.748, 18.347], [3.745, 6.849, 18.492], [10.28, 8.703, 20.984], [3.614, 10.456, 20.496], [3.615, 3.444, 20.487], [3.654, 5.191, 22.447], [10.281, 1.705, 20.979], [1.213, 1.706, 22.509], [1.211, 5.206, 22.505], [7.612, 10.455, 22.075], [4.084, 0.067, 14.777], [7.873, 1.913, 17.512], [0.892, 3.455, 20.688], [2.365, 10.451, 22.084], [6.465, 8.701, 22.498], [0.893, 10.453, 20.701], [9.08, 3.418, 18.314], [6.322, 8.577, 17.273], [6.459, 5.204, 22.496], [10.634, 8.529, 15.1], [8.901, 5.212, 22.437], [1.076, 5.014, 16.514], [8.867, 0.036, 18.37], [6.85, 6.869, 18.105], [2.353, 1.957, 18.465], [2.364, 6.947, 22.077], [0.49, 8.696, 17.043], [2.425, 8.053, 17.156], [5.023, 1.705, 20.976], [10.179, 5.201, 14.84], [6.461, 1.71, 22.5], [2.325, 5.383, 18.108], [10.159, 8.668, 18.895], [5.032, 8.699, 20.974], [9.293, 6.987, 14.822], [6.139, 10.454, 20.69], [4.052, 3.715, 13.866], [2.364, 3.451, 22.075], [6.146, 6.95, 20.676], [8.037, 4.872, 17.447], [2.348, 3.461, 16.411], [7.465, 6.994, 15.459], [10.09, 3.708, 13.444], [5.192, 10.042, 16.321], [10.043, 1.674, 18.904], [6.497, 4.266, 14.768], [5.644, 10.015, 11.405], [1.269, 9.166, 13.358], [4.901, 3.87, 16.611], [6.433, 5.487, 16.443]]}, "run_times": ["melt and quench of 2 cells with the learned potential PET-MAD, 64 runs (154 atoms): 2,725 to 5,747 s each on 4 vCPUs (AMD EPYC, Intel Xeon).", "r²SCAN relaxation in VASP, 128 runs (154 atoms): 889 to 4,118 s each on 16 vCPUs (AMD EPYC, Intel Xeon).", "HSE06 single point in VASP, 4 runs (154 atoms): 1,072 to 1,148 s each on 16 vCPUs (AMD EPYC, Intel Xeon)."]}